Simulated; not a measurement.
{"title": "H₂O breaking the Si–N back bond of (*NH)₂(*O)SiF, on α-cristobalite SiO₂(101) with 4.9 single silanols per nm²", "sort": "cleavage of a back bond", "process": "chemical etching, by neutral molecules or atoms in a vacuum, with no ions, light or solvent", "equation": "(*NH)₂(*O)SiF + H₂O(g) → (*NH)(*O)SiF(OH) + *NH₂", "notation": "A star marks an atom that is bound to the rest of the solid, a dot a dangling bond, and (g) one molecule or atom in the gas.", "surface": "α-cristobalite SiO₂(101) with 4.9 single silanols per nm². NH took the place of two of the O atoms that bind the reacting atom to the solid. On the reacting Si atom, F took the place of OH.", "molecules": ["H₂O, water"], "series": [{"series": "A molecule breaks one of a surface atom's bonds (the proton's relay: none; the surface: α-cristobalite SiO₂(101) with 4.9 single silanols per nm²; the site: 1; the bond: to *NH (a back bond); the atom's end groups: F; the atom's bonds to the solid: 3; the atom's replaced neighbours: 2 NH)", "what_changes": "the etchant", "here": "H₂O"}, {"series": "A molecule breaks one of a surface atom's bonds (the etchant: H₂O; the proton's relay: none; the surface: α-cristobalite SiO₂(101) with 4.9 single silanols per nm²; the site: 1; the atom's end groups: F; the atom's bonds to the solid: 3; the atom's replaced neighbours: 2 NH; the kind of bond: one to the solid)", "what_changes": "the bond", "here": "to *NH (a back bond)"}, {"series": "A molecule breaks one of a surface atom's bonds (the etchant: H₂O; the proton's relay: none; the surface: α-cristobalite SiO₂(101) with 4.9 single silanols per nm²; the site: 1; the atom's end groups: F; the atom's bonds to the solid: 3; the kind of bond: one to the solid)", "what_changes": "the atom's replaced neighbours, and where an atom has unlike bonds the one that breaks", "here": "2 NH, bond to *NH (a back bond)"}], "method": {"slab": "The slab was cut from the bulk crystal, with two sheets of tetrahedra. Its lowest layers are held at the bulk's places, and their cut bonds are capped with H. Its top was annealed with the learned potential PET-MAD-S 1.6, and r²SCAN+rVV10 then chose among several forms. For this record DFT relaxed all but the 40 held atoms of the slab's 113 (Si₃₂N₂H₁₇O₆₁F), in a periodic cell of 12.86 by 12.86 Å at 99° (1.63 nm²) that is 22.5 Å high.", "dft": "Plane-wave PAW DFT, with a cutoff of 570 eV (around which the plane waves fade out), the Γ point alone, Gaussian smearing of 0.01 eV and a dipole correction. Each gas is one molecule in a box, at the same cutoff. Structures were converged on r²SCAN+rVV10's own forces, to 0.03 eV/Å unless a doubt says otherwise, by our optimiser, in which a learned potential only chooses the next point. Each energy is then a single point with a search for lower electronic states, magnetic ones included. The values in HSE06-D3(BJ), rev-vdW-DF2, RPBE and ωB97M-V are such single points on r²SCAN+rVV10's structures, and not those methods' own minima or saddles. RPBE has no dispersion term, so can put a state that dispersion binds, as it does a large adsorbed molecule, far too high.", "search": "Paths were searched with the potential PET-MAD (PET-MAD-S 1.6, learned from r²SCAN without spin), with D3(BJ) added. From 2 choices of reacting atoms it relaxed 155 poses with the bonds half made, tried to climb from 6 of them to saddles, and drove the bonds from 16 other starts, and found 19 paths, repeats included. 6 of the lowest paths were then tried in DFT. The record gives one that runs downhill from the gas if there is one, and otherwise the lowest, preferring those without side reactions. Each saddle has a negative curvature in DFT, and was followed down on both sides. A lower path, or another reaction altogether, may exist. Any barrier between the gas and the path's start wasn't searched for in DFT. Beside those counts, a second search from 24 new starts, with another learned potential, offered DFT two further paths. The lowest product was also sought by a second search, from new starts.", "clusters": "A value “on a cluster” is the slab's in ωB97M-V, plus the named method's less ωB97M-V's on H9FN2O2Si2, which is cut from each structure around the reacting atoms, with H on its 5 cut bonds. A gas is its own cluster. Those runs are the DFT code's, all-electron and scalar-relativistic, with the functionals in x2c-TZVPPall with added diffuse functions, and with no counterpoise correction. CCSD(T) is on restricted Hartree–Fock orbitals, with a frozen core and frozen natural orbitals, in x2c-TZVPPall, and MP2 adds the step to x2c-QZVPPall with diffuse functions, without extrapolating. Whatever the cluster leaves out, such as most of a molecule's binding by dispersion, stays the hybrid's. As a test of the cut, the change from r²SCAN+rVV10 to ωB97M-V in the barrier differs by 0.04 eV between cluster and slab, or 3% of that value.", "zero_point_terms": "They are harmonic, from the vibrations of 11 atoms at and around the reacting bonds, with all the others held.", "warnings": "The optimiser's points go through the program's interface for dynamics, which can warn of a trajectory's energy whenever the search jumps to an unrelated structure. A real change of electronic state at a given structure shows against its single point, and is then listed as a doubt."}, "known_errors": ["Where 17 saddles from the same search were set against experiments, mostly for small molecules on silicon and metals, r²SCAN+rVV10's energy from the gas was off by 0.38 eV on average (70% of their mean size), and too low in 16. Against seven measured activation energies of eliminations from silanes, halodisilanes and germanes in the gas, r²SCAN+rVV10 with zero-point terms was off by 0.18 eV on average (8%), and missed our mark on the changes between like reactions (0.28 eV off, or about 100% of their mean size). On those molecules ωB97M-V (7%) and CCSD(T) (5%) met our marks. The highest step of one atom's removal didn't predict the measured activation energies of eight whole etches of Si and SiO₂, and missed our mark. Three of those, all by halogens or their atoms, had a stage for which no path to a stable product was found, and the other five were off by 0.8 eV on average (about 80%).", "In a random 44 steps with a whole barrier, a harder search from another seed moved that by a mean 0.04 eV (3%), and lowered no highest saddle by over 0.05 eV, but in two it found only a barrier 0.3 or 0.5 eV (5 or 48%) higher. Of eight with a partial or stray path, it lowered one by 1.05 eV (75% of those barriers' mean). Of 11 with no barrier, it gave a saddle in one. ", "Energies are electronic ones, extrapolated to no smearing, with no zero-point, thermal or entropy terms and no spin–orbit coupling. They hold for this slab and coverage, and the slab's size wasn't varied for this case."], "reacting_bonds": {"mechanism_searched": "The reacting Si atom gains OH, and the N atom from which it parts gains H.", "site_and_mechanism": "directly", "bonds_to_form": ["Si81–O114", "N85–H115"], "bonds_to_break": ["O114–H115", "Si81–N85"]}, "outcome": "Two saddles were found on the path.", "values": [{"quantity": "barrier", "definition": "The energy of saddle 1 less that of the adsorbed complex. It's the path's largest rise from a minimum to a later saddle. The path itself starts 0.22 eV above the latter, and no barrier between those two was calculated.", "eV": {"r²SCAN+rVV10": 1.4, "CCSD(T) on a cluster": 1.56, "HSE06-D3(BJ)": 1.47, "rev-vdW-DF2": 1.34, "RPBE": 1.46, "ωB97M-V": 1.5}, "agreement": "The slab's 4 methods with dispersion span 0.16 eV, or 11% of r²SCAN+rVV10's value.", "zero_point_term_to_add_eV": {"r²SCAN+rVV10": -0.09}}, {"quantity": "saddle's energy from the gas", "definition": "The energy of saddle 1 less that of the reactants apart. It's negative where the saddle lies below the gas's level.", "eV": {"r²SCAN+rVV10": 0.73, "CCSD(T) on a cluster": 0.98, "HSE06-D3(BJ)": 0.83, "rev-vdW-DF2": 0.73, "RPBE": 1.13, "ωB97M-V": 0.9}, "agreement": "The slab's 4 methods with dispersion agree on the sign, and span 0.17 eV, or 23% of r²SCAN+rVV10's value. RPBE, without dispersion, has the same sign as r²SCAN+rVV10.", "zero_point_term_to_add_eV": {"r²SCAN+rVV10": 0.02}}, {"quantity": "reverse barrier", "definition": "The energy of saddle 1 less that of intermediate 1. It's the largest such rise on the way back from the path's end.", "eV": {"r²SCAN+rVV10": 0.93, "CCSD(T) on a cluster": 1.03, "HSE06-D3(BJ)": 0.89, "rev-vdW-DF2": 0.76, "RPBE": 0.66, "ωB97M-V": 1.01}, "agreement": "The slab's 4 methods with dispersion span 0.25 eV, or 27% of r²SCAN+rVV10's value.", "zero_point_term_to_add_eV": {"r²SCAN+rVV10": -0.14}}, {"quantity": "adsorption energy", "definition": "The energy of the adsorbed complex less that of the reactants apart. It's negative where the gas binds, before it reacts. Only places near the reacting sites were searched.", "eV": {"r²SCAN+rVV10": -0.66, "CCSD(T) on a cluster": -0.58, "HSE06-D3(BJ)": -0.64, "rev-vdW-DF2": -0.62, "RPBE": -0.33, "ωB97M-V": -0.6}, "agreement": "The slab's 4 methods with dispersion agree on the sign, and span 0.06 eV, or 9% of r²SCAN+rVV10's value. RPBE, without dispersion, has the same sign as r²SCAN+rVV10.", "zero_point_term_to_add_eV": {"r²SCAN+rVV10": 0.11}}, {"quantity": "reaction energy"}], "rate_constants": {"about": "log₁₀ of rates in s⁻¹ over one saddle at one site, by harmonic transition-state theory. Each takes its method's energies, and r²SCAN+rVV10's quantum vibrations of the atoms that the zero-point terms cover, with those under 50 cm⁻¹ raised to that. The spread is that of the methods with dispersion. It isn't the whole error, since tunnelling, other paths, anharmonic motion and the other atoms' entropy are left out. None is given where a barrier is too low for the theory, or from a molecule that the method binds by under 3kT. They haven't been checked against measurements, and aren't rates of growth or etching.", "tables": [{"of": "From the gas over saddle 1. It's for a free site and an ideal gas at 1 Torr, and holds while adsorbed molecules mostly desorb again. None is given where they would mostly fill the site.", "rates": [{"celsius": 25, "log10_per_second": {"r²SCAN+rVV10": -10.5, "CCSD(T) on a cluster": -14.6, "HSE06-D3(BJ)": -12.1, "rev-vdW-DF2": -10.4, "RPBE": -17.2, "ωB97M-V": -13.3}, "spread_in_decades": 4.2}, {"celsius": 250, "log10_per_second": {"r²SCAN+rVV10": -5.3, "CCSD(T) on a cluster": -7.6, "HSE06-D3(BJ)": -6.2, "rev-vdW-DF2": -5.2, "RPBE": -9.1, "ωB97M-V": -6.9}, "spread_in_decades": 2.4}, {"celsius": 600, "log10_per_second": {"r²SCAN+rVV10": -2.4, "CCSD(T) on a cluster": -3.8, "HSE06-D3(BJ)": -3.0, "rev-vdW-DF2": -2.4, "RPBE": -4.7, "ωB97M-V": -3.4}, "spread_in_decades": 1.4}]}, {"of": "From the adsorbed complex over saddle 1. The molecule can desorb instead, so this doesn't rank gases by how readily they react.", "rates": [{"celsius": 25, "log10_per_second": {"r²SCAN+rVV10": -9.9, "CCSD(T) on a cluster": -12.5, "HSE06-D3(BJ)": -11.1, "rev-vdW-DF2": -9.0, "RPBE": -10.9, "ωB97M-V": -11.5}, "spread_in_decades": 3.5}, {"celsius": 250, "log10_per_second": {"r²SCAN+rVV10": -0.5, "CCSD(T) on a cluster": -2.0, "HSE06-D3(BJ)": -1.2, "rev-vdW-DF2": 0.1, "RPBE": -1.1, "ωB97M-V": -1.4}, "spread_in_decades": 2.1}, {"celsius": 600, "log10_per_second": {"r²SCAN+rVV10": 4.5, "CCSD(T) on a cluster": 3.6, "HSE06-D3(BJ)": 4.1, "rev-vdW-DF2": 4.8, "RPBE": null, "ωB97M-V": 4.0}, "spread_in_decades": 1.2}]}, {"of": "Backwards from intermediate 1 over saddle 1.", "rates": [{"celsius": 25, "log10_per_second": {"r²SCAN+rVV10": -0.7, "CCSD(T) on a cluster": -2.4, "HSE06-D3(BJ)": 0.0, "rev-vdW-DF2": 2.1, "RPBE": 3.8, "ωB97M-V": -2.0}, "spread_in_decades": 4.5}, {"celsius": 250, "log10_per_second": {"r²SCAN+rVV10": 5.2, "CCSD(T) on a cluster": 4.2, "HSE06-D3(BJ)": 5.6, "rev-vdW-DF2": 6.7, "RPBE": 7.7, "ωB97M-V": 4.4}, "spread_in_decades": 2.5}, {"celsius": 600, "log10_per_second": {"r²SCAN+rVV10": 8.3, "CCSD(T) on a cluster": 7.7, "HSE06-D3(BJ)": 8.5, "rev-vdW-DF2": 9.3, "RPBE": 9.9, "ωB97M-V": 7.9}, "spread_in_decades": 1.6}]}]}, "notes": ["A separate search over sites and conformers found no product of this equation alone that lies more than 0.05 eV below this path's."], "states": {"about": "All of these are r²SCAN+rVV10's, unless a key names another method. An atom's number is its place in the cell, and a bonded neighbour is any atom within about 1.3 times the sum of the covalent radii, which at a saddle can be a mere contact. Energies count from the surface before the step, with any arriving gas far away. An imaginary wavenumber is from DFT's curvature along a direction that the optimiser's model gave, so its size is a lower limit. Stiff vibrations are the harmonic ones above 1300 cm⁻¹, of the atoms around the reacting bonds alone. A slab's gap and edges are those of the whole thin slab at its k-points, surface states and underside included, so they aren't the material's own. Where a molecule has no bound empty level, its LUMO is a state of its box. The dipole is the whole cell's, and is positive where its positive end is on top.", "in_order": [{"state": "the surface before the step", "is": "a minimum", "lengths_Å": {"Si81–N85": 1.7}, "stiff_vibrations_per_cm": [3516, 3545], "bonded_neighbours_Å": {"Si81": "F113 1.59, O57 1.62, N78 1.70, N85 1.70", "N85": "H111 1.01, Si81 1.70, Si61 1.70"}, "bader_charges_e": {"Si81": 3.31, "N85": -2.0}, "gap_eV": {"r²SCAN+rVV10": 5.86, "HSE06-D3(BJ)": 6.77}, "band_edges_from_the_vacuum_eV": {"r²SCAN+rVV10": {"highest_filled": -7.32, "lowest_empty": -1.46}, "HSE06-D3(BJ)": {"highest_filled": -8.08, "lowest_empty": -1.31}}, "dipole_e_Å": 0.06, "angles_deg": {"Si81–N85–Si61": 132}}, {"state": "the arriving gas", "is": "a molecule of H₂O", "lengths_Å": {"O114–H115": 0.96}, "stiff_vibrations_per_cm": [1643, 3811, 3912], "bonded_neighbours_Å": {"O114": "H115 0.96, H116 0.96", "H115": "O114 0.96"}, "bader_charges_e": {"O114": -1.14, "H115": 0.57}, "homo_lumo_gap_eV": {"r²SCAN+rVV10": 7.22, "HSE06-D3(BJ)": 7.97}}, {"state": "the adsorbed complex", "is": "a minimum off the path, the lowest that was found with the gas whole, which may lie at another site", "energy_eV": -0.66, "lengths_Å": {"O114–H115": 0.96, "O114–H108": 1.65, "H116–O98": 1.8}, "stiff_vibrations_per_cm": [1647, 3523, 3551, 3561, 3849], "bonded_neighbours_Å": {"O98": "H102 0.96, Si74 1.64", "H108": "O105 0.99", "O114": "H115 0.96, H116 0.97", "H115": "O114 0.96", "H116": "O114 0.97"}, "bader_charges_e": {"O98": -1.43, "H108": 0.66, "O114": -1.2, "H115": 0.59, "H116": 0.63, "sum over the atoms from the gas": 0.02}, "gap_eV": {"r²SCAN+rVV10": 5.84, "HSE06-D3(BJ)": 6.76}, "dipole_e_Å": 0.03}, {"state": "the path's start", "is": "a minimum", "energy_eV": -0.44, "lengths_Å": {"Si81–O114": 3.37, "N85–H115": 2.22, "O114–H115": 0.97, "Si81–N85": 1.71}}, {"state": "saddle 1", "is": "a saddle", "energy_eV": 0.73, "lengths_Å": {"Si81–O114": 1.96, "N85–H115": 1.25, "O114–H115": 1.25, "Si81–N85": 1.83}, "angles_deg": {"H115–O114–Si81": 74, "N85–Si81–O114": 75, "O114–H115–N85": 133, "Si81–N85–H115": 79}, "imaginary_wavenumber_per_cm": 1067, "stiff_vibrations_per_cm": [1512, 1802, 3441, 3544, 3842], "bonded_neighbours_Å": {"Si81": "F113 1.64, O57 1.68, O114 1.96, N78 1.70, N85 1.83", "N85": "H111 1.02, H115 1.25, Si61 1.75, Si81 1.83", "O114": "H116 0.96, H115 1.25, Si81 1.96", "H115": "O114 1.25, N85 1.25"}, "bader_charges_e": {"Si81": 3.3, "N85": -1.87, "O114": -1.3, "H115": 0.57, "sum over the atoms from the gas": -0.15}, "gap_eV": {"r²SCAN+rVV10": 5.9, "HSE06-D3(BJ)": 6.76}, "dipole_e_Å": 0.21}, {"state": "intermediate 1", "is": "a minimum", "energy_eV": -0.2, "lengths_Å": {"Si81–O114": 1.67, "N85–H115": 1.02, "O114–H115": 2.28, "Si81–N85": 2.1}, "stiff_vibrations_per_cm": [1584, 3427, 3488, 3528, 3863], "bonded_neighbours_Å": {"Si81": "O57 1.64, O114 1.67, F113 1.69, N78 1.73, N85 2.10", "N85": "H115 1.02, H111 1.02, Si61 1.76, Si81 2.10", "O114": "H116 0.96, Si81 1.67", "H115": "N85 1.02"}, "bader_charges_e": {"Si81": 3.31, "N85": -1.59, "O114": -1.42, "H115": 0.41, "sum over the atoms from the gas": -0.42}, "gap_eV": {"r²SCAN+rVV10": 5.8, "HSE06-D3(BJ)": 6.69}, "dipole_e_Å": 0.06}, {"state": "saddle 2", "is": "a saddle", "energy_eV": -0.04, "lengths_Å": {"Si81–O114": 1.63, "N85–H115": 1.01, "O114–H115": 2.96, "Si81–N85": 2.91}, "angles_deg": {"H115–O114–Si81": 90, "N85–Si81–O114": 63, "O114–H115–N85": 60, "Si81–N85–H115": 109}, "imaginary_wavenumber_per_cm": 57, "stiff_vibrations_per_cm": [1595, 3515, 3529, 3602, 3838], "bonded_neighbours_Å": {"Si81": "O57 1.61, O114 1.63, F113 1.62, N78 1.70", "N85": "H111 1.01, H115 1.01, Si61 1.70", "O114": "H116 0.96, Si81 1.63", "H115": "N85 1.01"}, "bader_charges_e": {"Si81": 3.32, "N85": -1.6, "O114": -1.43, "H115": 0.39, "sum over the atoms from the gas": -0.43}, "gap_eV": {"r²SCAN+rVV10": 5.62, "HSE06-D3(BJ)": 6.5}, "dipole_e_Å": 0.18}, {"state": "the path's end", "is": "a minimum", "energy_eV": -0.14, "lengths_Å": {"Si81–O114": 1.62, "N85–H115": 1.01, "O114–H115": 3.37, "Si81–N85": 3.28}, "stiff_vibrations_per_cm": [1614, 3326, 3485, 3573, 3665], "bonded_neighbours_Å": {"Si81": "F113 1.61, O57 1.62, O114 1.62, N78 1.69", "N85": "H115 1.01, H111 1.01, Si61 1.70", "O114": "H116 0.97, Si81 1.62", "H115": "N85 1.01"}, "bader_charges_e": {"Si81": 3.32, "N85": -1.64, "O114": -1.46, "H115": 0.4, "sum over the atoms from the gas": -0.42}, "gap_eV": {"r²SCAN+rVV10": 5.53, "HSE06-D3(BJ)": 6.47}, "dipole_e_Å": 0.04}]}, "structures": {"about": "Positions in Å of the reacting groups and the atoms that hold them, with the vacuum along +z. The minima and saddles are r²SCAN+rVV10's. The slab is periodic in its plane, so two bonded atoms may be printed a cell apart.", "the path's start": "O57 5.22 11.04 11.64; Si61 7.49 14.01 11.85; N78 3.86 13.19 12.50; Si81 5.17 12.17 12.80; N85 6.61 13.07 12.99; H111 7.24 12.63 13.64; F113 5.02 11.35 14.16; O114 4.88 14.93 14.71; H115 5.70 14.52 14.41; H116 5.10 15.86 14.79", "saddle 1": "O57 5.26 11.13 11.69; Si61 7.53 13.97 11.82; N78 3.83 13.12 12.53; Si81 5.12 12.14 13.03; N85 6.80 12.88 12.96; H111 7.47 12.12 13.11; F113 4.96 10.90 14.09; O114 5.25 13.27 14.62; H115 6.38 13.32 14.06; H116 5.23 12.80 15.45", "saddle 2": "O57 5.27 10.98 11.76; Si61 7.55 14.28 11.78; N78 3.72 13.01 12.64; Si81 4.66 11.66 13.09; N85 6.57 13.85 13.10; H111 6.93 13.14 13.72; F113 3.63 10.55 13.68; O114 5.65 11.79 14.38; H115 6.20 14.61 13.66; H116 5.67 11.01 14.94", "the path's end": "O57 5.05 10.63 11.70; Si61 7.53 14.38 11.80; N78 3.83 12.91 12.56; Si81 4.63 11.48 13.01; N85 6.51 14.17 13.13; H111 6.56 13.32 13.68; F113 3.62 10.56 13.86; O114 5.89 11.64 14.02; H115 6.43 14.96 13.75; H116 6.62 11.05 13.79"}, "run_times": ["relaxations with the learned potential PET-MAD and D3(BJ) (113 atoms): 68 s on 8 vCPUs (AMD EPYC).", "r²SCAN+rVV10 relaxation, with the learned potential PET-MAD choosing the steps, 10 runs (113 to 116 atoms): 35 to 172 s each on 16 vCPUs (AMD EPYC, AMD EPYC 9755, Intel Xeon).", "r²SCAN+rVV10 single point, with a search for lower electronic states, 15 runs (113 to 116 atoms): 44 to 179 s each on 16 vCPUs (AMD EPYC, AMD EPYC 9755, AMD EPYC 9R45, Intel Xeon).", "search for the lowest product with the learned potential PET-MAD and D3(BJ) (116 atoms): 469 s on 16 vCPUs (Intel Xeon).", "search for the step's paths with the learned potential PET-MAD and D3(BJ) (116 atoms): 3,045 s on 16 vCPUs (Intel Xeon).", "starts for a second search with the learned potential PET-MAD and D3(BJ) (116 atoms): 282 s on 8 vCPUs (Intel Xeon).", "searches for saddles and their ends with a learned potential, and not DFT (116 atoms): 97 s on one shared H100.", "single points on a second search's paths with the learned potential PET-MAD and D3(BJ) (116 atoms): 68 s on 4 vCPUs (Intel Xeon).", "r²SCAN+rVV10 relaxation of a molecule in the DFT code, with the learned potential PET-MAD choosing the steps (3 atoms): 12 s on 8 vCPUs (AMD EPYC).", "r²SCAN+rVV10 single point of a molecule in the DFT code, with a search for lower electronic states (3 atoms): 12 s on 8 vCPUs (AMD EPYC).", "r²SCAN+rVV10 search for saddles and their ends in the DFT code, with the learned potential PET-MAD choosing the steps (116 atoms): 2,035 s on 16 vCPUs (Intel Xeon).", "first guesses at the step's saddles with the learned potential PET-MAD and D3(BJ) (116 atoms): 388 s on 16 vCPUs (AMD EPYC).", "relaxations with a learned potential, and not DFT (116 atoms): 78 s on one shared H100.", "checks of the proposed structures with the learned potential PET-MAD and D3(BJ) (116 atoms): 21 s on 8 vCPUs (Intel Xeon).", "rev-vdW-DF2 single point of a molecule in the DFT code, with a search for lower electronic states (3 atoms): 13 s on 8 vCPUs (AMD EPYC).", "RPBE single point of a molecule in the DFT code, with a search for lower electronic states (3 atoms): 6 s on 8 vCPUs (AMD EPYC).", "HSE06-D3(BJ) single point of a molecule in the DFT code, with a search for lower electronic states (3 atoms): 12 s on 8 vCPUs (AMD EPYC).", "ωB97M-V single point of a molecule in the DFT code, with a search for lower electronic states (3 atoms): 32 s on 8 vCPUs (AMD EPYC).", "rev-vdW-DF2 single point, with a search for lower electronic states, 2 runs (113 to 116 atoms): 35 to 52 s each on 16 vCPUs (AMD EPYC, Intel Xeon).", "RPBE single point, with a search for lower electronic states, 2 runs (113 to 116 atoms): 19 to 22 s each on 16 vCPUs (AMD EPYC).", "HSE06-D3(BJ) single point, with a search for lower electronic states, 2 runs (113 to 116 atoms): 147 to 554 s each on 16 vCPUs (AMD EPYC, Intel Xeon).", "ωB97M-V single point, with a search for lower electronic states, 2 runs (113 to 116 atoms): 455 to 1,044 s each on 16 vCPUs (AMD EPYC, Intel Xeon).", "rev-vdW-DF2 single points on 4 structures in the DFT code, with a search for lower electronic states (116 atoms): 128 s on 16 vCPUs (AMD EPYC).", "RPBE single points on 4 structures in the DFT code, with a search for lower electronic states (116 atoms): 245 s on 16 vCPUs (Intel Xeon).", "HSE06-D3(BJ) single points on 4 structures in the DFT code, with a search for lower electronic states (116 atoms): 800 s on 16 vCPUs (AMD EPYC).", "ωB97M-V single points on 4 structures in the DFT code, with a search for lower electronic states (116 atoms): 1,984 s on 16 vCPUs (AMD EPYC).", "r²SCAN+rVV10 force constants by finite differences in the DFT code, 6 runs (113 to 116 atoms): 388 to 1,475 s each on 16 vCPUs (AMD EPYC, Intel Xeon).", "r²SCAN+rVV10 force constants by finite differences in the DFT code (3 atoms): 34 s on 8 vCPUs (AMD EPYC).", "single points of a molecule or a capped cluster in HSE06-D3(BJ), ωB97M-V, r²SCAN+rVV10, in a triple-zeta basis, in the DFT code, 7 runs (3 to 16 atoms): 4 to 31 s each on 8 vCPUs (AMD EPYC, Intel Xeon).", "CCSD(T) of a molecule or a capped cluster in a triple-zeta basis, with MP2 in a quadruple-zeta one, in the DFT code, 6 runs (13 to 16 atoms): 30 to 78 s each on 16 vCPUs (AMD EPYC, Intel Xeon).", "CCSD(T) of a molecule or a capped cluster in a triple-zeta basis, with MP2 in a quadruple-zeta one, in the DFT code (3 atoms): 4 s on 8 vCPUs (AMD EPYC)."]}